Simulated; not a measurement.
{"material": "amorphous SiO₂/largely crystalline HfO₂ with an oxide layer of 75% Y and 25% Rb", "family": "dipole layers between amorphous silica and largely crystalline hafnia", "design": {"dopant": "Y", "codopant": "Rb", "share": 25}, "added_cations_1e14_per_cm2": {"Rb": 1.81, "Y": 5.44}, "method": "Learned potentials made this structure. NEP89 quenched the two films, and PET-MAD relaxed them, and then, with every mass set to 25 u, melted the middle of the stack at 5000 K, held it at 3200 K for 4.5 ps, cooled it to 1400 K in 9 ps and then to 100 K, and relaxed it. r²SCAN at 500 eV (PAW, Γ point, dipole correction) then relaxed it for up to 12 steps, towards 0.12 eV/Å. Atoms tagged 0 stayed where the potentials put them, and those tagged 2 moved as one body. The undoped stacks' and crystalline oxides' values were calculated beforehand in the DFT code, with the same PAW files. A threshold shift is the vacuum step of a blank, which is the same stack with a layer of HfO₂, less this stack's.", "check_against_measurements": "This method missed its check: for six elements, differences between mean shifts were 0.32 V off, where 0.25 was allowed and predicting no change gives 0.44. That supports a large change's direction, and not its size. The other quantities are unchecked. No measured shift was compared for Rb. Measured with Y alone, in other stacks: −0.14 V for 0.1 nm of its oxide, and −0.22 V for 0.7 nm (Zheng et al., IEEE Transactions on Electron Devices, 2022).", "limits": "There is no silicon channel, gate metal or fixed charge, and the layer was put at the interface by hand. The potentials have no explicit long-range electrostatics. PET-MAD's energies favour large dipoles more than r²SCAN's do, so it probably exaggerates differences between layers. The slab's free faces can set its gap. The melt's height is fixed by an assumed volume for each oxide, which the added thickness mostly repeats.", "note": "This is one small glass. Its step scatters from glass to glass by 0.6 to 1.2 V, depending on the layer, so only the mean of many is a prediction. A state's shares are as the DFT code divides it among the atoms, and another division would give other shares.", "zero_of_the_shifts": "The blank only adds HfO₂ to HfO₂, which should shift nothing, yet its vacuum step lies 0.26 ± 0.05 V from that of the stack with no layer, for an unknown cause. So the zero of these shifts is unsure by about that much, and those from the blank were mostly more negative than the measured ones.", "threshold_shift_of_all_cells_V": {"mean": -1.014, "standard_error": 0.09, "cells": 125, "mean_from_the_stack_with_no_layer": -0.749}, "r2SCAN": {"vacuum_step_hafnia_less_silica_eV": -0.871, "slab_gap_eV": 4.249, "highest_filled_state_shares": {"O": 0.96, "Si": 0.0, "Hf": 0.01, "Y": 0.03, "Rb": 0.0}, "lowest_empty_state_shares": {"O": 0.49, "Si": 0.0, "Hf": 0.43, "Y": 0.07, "Rb": 0.01}, "threshold_shift_V": -0.544, "largest_force_left_eV_per_angstrom": 0.188, "dopants": {"Rb": {"effective_coordination_number": 6.14, "oxygen_bond_angstrom": 3.047, "share_of_its_oxygens_on_Si": 0.94, "share_of_its_oxygens_on_Hf": 0.12}, "Y": {"effective_coordination_number": 5.12, "oxygen_bond_angstrom": 2.244, "share_of_its_oxygens_on_Si": 0.36, "share_of_its_oxygens_on_Hf": 0.55}}, "Si_O_Si_bridges": 43, "oxygens_on_one_Si": 10, "O_O_bonds": 0}, "structure_from_the_learned_potentials": {"cell_angstrom": [10.5, 10.5, 29.0], "elements": "O O O O O Si Si O Si Si Si O Si Si O O O Si O Si Si O O Si Si Si O O O O O Si O O O O O O O O Si O O O Si O O O O O O O O Si O O O Si Si O Si Si Si O Si O Si O O O O O Hf O O O Hf O Hf O O O O O O O Hf O O O Hf Hf O O O O Hf O O O O O O Hf Hf O Hf O Hf O O Hf O O Hf Hf O O Hf O Hf O Hf O Hf O Hf O O Hf O Hf O O Hf O O O O O O O Hf Hf O Y O O Rb O O O O Y O Y Y Y Y Rb O O", "tags": "101011000000111100101101001100010011001110100001010111001011010010110110211222221212112212212221212111111112222111222112211211122212121221211211111111111111111111", "positions_angstrom": [[10.451, 8.213, 11.545], [6.463, 9.793, 5.186], [8.836, 6.253, 12.109], [7.145, 3.904, 5.567], [7.187, 4.318, 11.814], [9.341, 0.795, 8.935], [5.062, 9.721, 6.024], [4.737, 3.018, 6.11], [2.286, 0.317, 6.104], [1.471, 7.931, 7.373], [6.609, 5.971, 8.46], [3.157, 4.156, 7.84], [3.628, 6.396, 10.906], [9.826, 7.302, 12.809], [1.08, 8.144, 8.953], [4.756, 5.242, 10.776], [5.326, 6.929, 8.085], [5.747, 4.28, 6.302], [4.219, 7.804, 10.332], [3.699, 2.698, 7.3], [0.615, 9.036, 10.237], [5.428, 2.83, 10.803], [3.79, 0.089, 5.468], [5.565, 4.169, 11.705], [8.681, 3.822, 6.135], [6.807, 9.943, 8.454], [9.908, 10.053, 9.784], [5.041, 9.721, 12.02], [4.597, 8.189, 5.915], [6.177, 4.528, 7.853], [0.676, 4.201, 8.479], [4.071, 2.282, 10.098], [8.748, 3.639, 7.755], [8.982, 10.395, 5.247], [0.703, 6.689, 13.432], [7.086, 6.089, 9.978], [1.889, 9.407, 6.816], [8.011, 6.479, 7.739], [9.764, 2.177, 9.678], [7.698, 0.734, 8.941], [2.189, 4.403, 9.122], [4.516, 2.015, 8.519], [4.999, 4.308, 13.178], [9.978, 0.842, 7.464], [9.97, 1.032, 5.848], [5.452, 10.163, 7.564], [8.366, 7.775, 5.424], [2.702, 3.206, 10.125], [2.732, 6.909, 7.121], [1.859, 9.68, 10.959], [0.962, 0.732, 5.24], [2.913, 0.069, 13.495], [3.659, 1.196, 11.218], [4.17, 0.459, 12.57], [9.45, 2.54, 5.488], [2.49, 1.681, 6.978], [6.162, 7.479, 12.143], [7.912, 9.303, 5.765], [5.532, 8.472, 11.068], [6.448, 9.157, 9.848], [9.066, 6.73, 6.479], [8.103, 5.378, 11.017], [4.341, 6.862, 6.776], [4.889, 5.607, 5.87], [5.718, 0.989, 15.102], [9.337, 5.275, 5.797], [9.743, 3.669, 9.019], [7.295, 0.675, 14.868], [0.046, 7.358, 6.809], [2.404, 5.791, 9.952], [9.265, 4.654, 10.175], [7.828, 9.237, 7.399], [9.553, 9.43, 22.274], [1.98, 8.627, 15.114], [1.546, 4.329, 17.765], [0.166, 0.68, 21.994], [6.885, 7.68, 23.364], [5.733, 2.43, 23.804], [4.294, 2.428, 22.284], [2.925, 9.421, 23.746], [9.3, 9.536, 20.115], [0.481, 5.93, 23.81], [1.665, 2.388, 19.378], [5.734, 5.933, 23.804], [6.862, 8.054, 17.734], [9.142, 2.429, 20.29], [6.885, 4.18, 23.37], [2.924, 5.925, 23.758], [4.14, 7.906, 18.044], [0.167, 4.178, 21.997], [9.55, 2.43, 22.276], [2.998, 7.645, 19.719], [2.888, 0.678, 21.799], [5.414, 4.178, 21.988], [2.925, 2.42, 23.763], [9.052, 8.13, 13.927], [9.552, 5.93, 22.272], [4.078, 2.382, 20.048], [0.482, 2.427, 23.814], [1.597, 9.192, 19.601], [6.793, 9.417, 19.894], [4.136, 9.472, 20.126], [9.372, 4.082, 18.159], [5.223, 2.336, 18.118], [0.803, 2.405, 17.378], [6.871, 0.565, 17.862], [10.435, 9.547, 18.432], [5.415, 7.676, 21.978], [4.296, 5.926, 22.283], [2.891, 7.666, 21.798], [8.172, 2.434, 23.742], [7.906, 7.602, 19.582], [6.952, 5.822, 19.148], [4.046, 5.9, 20.172], [1.633, 7.675, 23.383], [1.632, 4.175, 23.39], [8.141, 4.18, 21.785], [6.788, 6.341, 15.574], [0.024, 5.691, 18.293], [8.141, 0.684, 21.784], [6.882, 0.681, 23.367], [9.336, 5.896, 20.15], [2.686, 0.637, 19.603], [8.172, 9.431, 23.734], [2.875, 4.215, 19.473], [9.475, 0.877, 18.346], [7.991, 0.807, 19.718], [2.889, 4.168, 21.806], [0.482, 9.428, 23.811], [4.298, 9.426, 22.276], [9.516, 7.646, 18.317], [1.634, 0.676, 23.385], [9.487, 9.565, 16.514], [0.169, 7.681, 21.989], [8.119, 4.173, 19.689], [5.734, 9.43, 23.797], [8.173, 5.934, 23.736], [1.65, 6.166, 19.412], [8.143, 7.678, 21.782], [3.962, 6.166, 15.565], [6.802, 2.635, 19.309], [5.412, 0.68, 21.982], [8.521, 0.769, 16.44], [5.505, 9.467, 18.36], [2.146, 2.109, 16.016], [1.838, 6.561, 15.342], [10.454, 6.308, 16.391], [5.554, 2.258, 16.125], [2.449, 3.23, 13.548], [4.099, 0.604, 18.107], [3.275, 6.744, 12.462], [1.447, 0.337, 17.778], [5.136, 1.334, 13.571], [2.784, 0.019, 15.88], [9.81, 2.131, 16.033], [8.591, 7.544, 15.976], [5.411, 6.177, 17.297], [5.38, 6.329, 13.897], [2.033, 8.597, 12.827], [7.763, 0.801, 12.098], [4.96, 10.2, 15.742], [4.378, 4.152, 18.081]]}, "structure_after_r2SCAN": {"cell_angstrom": [10.5, 10.5, 29.0], "elements": "O O O O O Si Si O Si Si Si O Si Si O O O Si O Si Si O O Si Si Si O O O O O Si O O O O O O O O Si O O O Si O O O O O O O O Si O O O Si Si O Si Si Si O Si O Si O O O O O Hf O O O Hf O Hf O O O O O O O Hf O O O Hf Hf O O O O Hf O O O O O O Hf Hf O Hf O Hf O O Hf O O Hf Hf O O Hf O Hf O Hf O Hf O Hf O O Hf O Hf O O Hf O O O O O O O Hf Hf O Y O O Rb O O O O Y O Y Y Y Y Rb O O", "tags": "101011000000111100101101001100010011001110100001010111001011010010110110211222221212112212212221212111111112222111222112211211122212121221211211111111111111111111", "positions_angstrom": [[10.117, 7.869, 11.184], [6.463, 9.793, 5.186], [8.676, 6.024, 12.286], [7.145, 3.904, 5.567], [7.122, 4.126, 11.62], [9.319, 0.799, 8.925], [5.062, 9.721, 6.024], [4.737, 3.018, 6.11], [2.286, 0.317, 6.104], [1.471, 7.931, 7.373], [6.609, 5.971, 8.46], [3.157, 4.156, 7.84], [3.61, 6.364, 10.804], [9.684, 7.239, 12.652], [1.107, 8.144, 8.935], [4.742, 5.2, 10.697], [5.326, 6.929, 8.085], [5.747, 4.28, 6.302], [4.168, 7.778, 10.226], [3.699, 2.698, 7.3], [0.441, 8.895, 10.204], [5.211, 2.706, 10.889], [3.79, 0.089, 5.468], [5.503, 4.089, 11.651], [8.681, 3.822, 6.135], [6.807, 9.943, 8.454], [9.823, 10.005, 9.73], [4.766, 9.633, 12.017], [4.597, 8.189, 5.915], [6.177, 4.528, 7.853], [0.676, 4.201, 8.479], [3.947, 2.203, 10.049], [8.748, 3.639, 7.755], [8.982, 10.395, 5.247], [0.579, 6.727, 13.344], [7.103, 6.079, 9.978], [1.889, 9.407, 6.816], [8.011, 6.479, 7.739], [9.776, 2.17, 9.666], [7.678, 0.751, 8.917], [2.169, 4.388, 9.093], [4.516, 2.015, 8.519], [4.97, 4.317, 13.122], [9.978, 0.842, 7.464], [9.97, 1.032, 5.848], [5.452, 10.163, 7.564], [8.366, 7.775, 5.424], [2.619, 3.182, 10.102], [2.732, 6.909, 7.121], [1.552, 9.54, 11.119], [0.962, 0.732, 5.24], [2.642, 0.079, 13.36], [3.427, 0.978, 10.94], [3.883, 0.434, 12.399], [9.45, 2.54, 5.488], [2.49, 1.681, 6.978], [6.124, 7.545, 12.065], [7.912, 9.303, 5.765], [5.414, 8.495, 11.011], [6.385, 9.209, 9.858], [9.066, 6.73, 6.479], [8.059, 5.277, 11.016], [4.341, 6.862, 6.776], [4.889, 5.607, 5.87], [5.366, 1.247, 14.839], [9.337, 5.275, 5.797], [9.744, 3.667, 9.02], [6.938, 0.943, 14.582], [0.046, 7.358, 6.809], [2.372, 5.78, 9.891], [9.297, 4.663, 10.184], [7.828, 9.237, 7.399], [9.131, 9.894, 21.881], [1.71, 8.719, 15.123], [1.19, 4.847, 17.188], [-0.257, 1.144, 21.601], [6.462, 8.144, 22.972], [5.311, 2.894, 23.411], [3.871, 2.892, 21.891], [2.503, 9.886, 23.353], [8.885, 9.973, 19.725], [0.058, 6.395, 23.417], [1.302, 2.914, 18.908], [5.311, 6.398, 23.411], [6.497, 8.523, 17.375], [8.729, 2.887, 19.903], [6.463, 4.645, 22.977], [2.501, 6.389, 23.365], [3.752, 8.364, 17.661], [-0.256, 4.642, 21.604], [9.128, 2.894, 21.884], [2.604, 8.119, 19.328], [2.466, 1.143, 21.406], [4.991, 4.642, 21.595], [2.502, 2.885, 23.37], [8.956, 8.31, 13.59], [9.129, 6.394, 21.88], [3.671, 2.832, 19.659], [0.059, 2.892, 23.421], [1.187, 9.62, 19.203], [6.375, 9.895, 19.51], [3.709, 9.944, 19.733], [8.969, 4.509, 17.803], [4.826, 2.765, 17.727], [0.508, 2.852, 16.892], [6.48, 1.051, 17.502], [10.037, 9.991, 18.054], [4.992, 8.14, 21.586], [3.874, 6.39, 21.89], [2.468, 8.13, 21.405], [7.75, 2.898, 23.349], [7.509, 8.104, 19.218], [6.556, 6.305, 18.841], [3.654, 6.364, 19.767], [1.211, 8.14, 22.99], [1.209, 4.639, 22.997], [7.719, 4.644, 21.392], [6.538, 6.637, 15.406], [-0.424, 6.125, 17.947], [7.718, 1.148, 21.392], [6.46, 1.145, 22.974], [8.946, 6.351, 19.769], [2.284, 1.114, 19.23], [7.75, 9.895, 23.342], [2.511, 4.69, 19.058], [9.076, 1.312, 17.984], [7.579, 1.273, 19.337], [2.466, 4.632, 21.413], [0.06, 9.892, 23.418], [3.876, 9.891, 21.883], [9.133, 8.097, 17.944], [1.211, 1.14, 22.992], [9.137, 10.035, 16.118], [-0.253, 8.145, 21.596], [7.7, 4.622, 19.318], [5.311, 9.894, 23.404], [7.751, 6.398, 23.344], [1.294, 6.603, 18.935], [7.721, 8.142, 21.389], [3.712, 6.423, 15.305], [6.388, 3.108, 18.924], [4.989, 1.144, 21.589], [8.181, 1.243, 16.105], [5.112, 9.927, 17.929], [1.847, 2.423, 15.582], [1.555, 6.584, 15.387], [9.972, 6.676, 16.057], [5.16, 2.592, 15.741], [2.215, 3.534, 13.114], [3.675, 1.062, 17.732], [3.222, 6.682, 12.342], [1.048, 0.803, 17.43], [4.745, 1.45, 13.326], [2.434, 0.249, 15.643], [9.481, 2.566, 15.614], [8.256, 7.963, 15.651], [5.088, 6.619, 17.052], [5.207, 6.364, 13.736], [1.992, 8.491, 12.891], [7.962, 0.011, 12.159], [4.67, 10.47, 15.605], [4.004, 4.586, 17.695]]}, "run_times": ["melt and quench of 2 cells with the learned potential PET-MAD, 64 runs (162 atoms): 2,376 to 4,956 s each on 4 vCPUs (AMD EPYC, Intel Xeon).", "r²SCAN relaxation, 126 runs (162 atoms): 130 to 880 s each on 16 vCPUs (AMD EPYC, Intel Xeon).", "HSE06 single point, 4 runs (162 atoms): 788 to 1,684 s each on 16 vCPUs (Intel Xeon)."]}